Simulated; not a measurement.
{"formula": "Ba2Au2SbAs", "space_group": "P-6m2", "property": "relaxed structure and formation energy", "method": {"name": "r²SCAN+rVV10", "program": "dft"}, "notes": ["A learned potential took the relaxation's first steps, and DFT finished it. No distortion of lower symmetry was looked for, except any that an order of spins or orbitals brings, so the crystal may be unstable against one.", "The hull is built from a list of measured and predicted phases of these elements, in the same method. Most of those were relaxed by a learned potential and then loosely by DFT, which in a few left the potential's cell as it was.", "In our tests the cohesive energies of 22 transition metals missed by 0.4 eV per atom on average, and a compound carries its elements' errors in proportion.", "A label such as Au1 counts that element's sites, in the structure's order.", "The formation energy is relative to bcc Ba, fcc Au, rhombohedral Sb and grey As.", "Our list of phases has no other structure of this formula, so none was compared."], "caution": "Some of these results are doubtful; see the notes after them.", "values": {"formation_energy_eV_per_atom": -1.056, "energy_above_hull_meV_per_atom": 14, "cohesive_energy_eV_per_atom": 4.05, "band_gap_eV": 0.0, "states_at_fermi_level_per_eV_per_atom": 0.06, "unenhanced_sommerfeld_coefficient_mJ_per_K2_per_mol_of_atoms": 0.13, "density_g_per_cm3": 8.3, "volume_Å3_per_atom": 28.87, "magnetic_order": "none", "formation_energy_with_spin_orbit_eV_per_atom": -1.058, "band_gap_with_spin_orbit_eV": 0.0, "states_at_fermi_level_with_spin_orbit_per_eV_per_atom": null, "dimensions_of_bonding": 3, "is_polar": false, "nearest_neighbours_Å": {"Au–As": 2.7, "Au–Sb": 2.7, "Ba–Au": 3.48}, "neighbours": {"Ba": "6 Au (3 at 3.48 and 3 at 3.60 Å), 3 As at 3.48 Å and 3 Sb at 3.60 Å", "Au1": "3 As at 2.70 Å and 6 Ba at 3.48 Å [AuAs₃ trigonal plane]", "Au2": "3 Sb at 2.70 Å and 6 Ba at 3.60 Å", "Sb": "3 Au at 2.70 Å and 6 Ba at 3.60 Å", "As": "3 Au at 2.70 Å and 6 Ba at 3.48 Å"}, "lowest_mixture_of_other_formulas": [{"formula": "BaAuAs", "space_group": "P6_3/mmc", "share_of_atoms": 0.5, "formation_energy_eV_per_atom": -1.08, "structure_is_from": "the Materials Project"}, {"formula": "BaAuSb", "space_group": "P6_3/mmc", "share_of_atoms": 0.5, "formation_energy_eV_per_atom": -1.061, "structure_is_from": "the Materials Project"}], "energy_above_that_mixture_meV_per_atom": 14}, "structure": {"cell": {"a": 4.67, "c": 9.172}, "sites": [["Ba", "2g", 0, 0, 0.24], ["Au", "1c", "1/3", "2/3", 0], ["Au", "1f", "2/3", "1/3", 0.5], ["Sb", "1d", "1/3", "2/3", 0.5], ["As", "1e", "2/3", "1/3", 0]], "relaxed_in": "r²SCAN+rVV10", "before_relaxation": {"source": "a calculated one from the Open Quantum Materials Database", "space_group": "P-6m2", "cell": {"a": 4.738, "c": 9.299}, "sites": [["Ba", "2g", 0, 0, 0.2401], ["Au", "1c", "1/3", "2/3", 0], ["Au", "1f", "2/3", "1/3", 0.5], ["Sb", "1d", "1/3", "2/3", 0.5], ["As", "1e", "2/3", "1/3", 0]]}}, "notes_on_the_results": {"notes": ["The values with spin–orbit coupling rest on a further run, with no atom moved. All the others leave it out. The states vary steeply with energy near the Fermi level, so their average can be far from the density at that level itself.", "The states at the Fermi level are averaged over about 0.1 eV. Its bands overlap so little that this average may be what gives it most of them, so they and the Sommerfeld coefficient are only rough.", "Through its 3 As, Ba shares a face with 1 Ba, edges with 3 Au, and corners with 12 Ba (Ba–As–Ba 84 to 134°) and 3 Au. Through its 3 As, Au1 shares edges with 6 Ba, and corners with 6 Ba and 6 Au (Au–As–Au 120°). That count leaves out Sb.", "No lower state came from starting with parallel spins.", "It has no gap, as the valence and conduction bands overlap, by at least 0.18 eV.", "With spin–orbit coupling it has no gap, as the valence and conduction bands overlap by at least 0.12 eV. Without it there is none, as they overlap by at least 0.18 eV. The two overlaps come from different k-points, so a change in them needn't all be the coupling's.", "Its bands, in r²SCAN+rVV10, touch or overlap only slightly, and that functional can close a real gap."], "on_the_method": {"known_error": "On compounds with a large volume per atom in our tests, it missed measured formation enthalpies by 0.06 eV per atom and volumes by 1.7% on average. Its competing phases and elements may have used any of our builds. Put on one zero, their energies agreed within 0.13 meV per atom in nine of ten, but about one magnetic run in fifty ended in another state."}}, "run_times": {"relaxation_and_ground_state": ["The learned potential PET-MAD, first guess at the structure, which DFT may not use (6 atoms): 9 s on 4 vCPUs (AMD EPYC).", "r²SCAN+rVV10 single point, 5 runs (6 atoms): from 11 s (75 k-points, spin-polarised) to 19 s (726 k-points) on 4 vCPUs (AMD EPYC), summing to 72 s.", "r²SCAN+rVV10 relaxation (6 atoms, 256 k-points, 5 steps): 23 s on 4 vCPUs (AMD EPYC).", "r²SCAN+rVV10 single point with band energies, 3 runs (6 atoms, 405 k-points): from 19 s (bands at 42 k-points) to 32 s (bands at 114 k-points) on 4 vCPUs (AMD EPYC), summing to 71 s.", "r²SCAN+rVV10 single point with band energies (6 atoms, 405 k-points, bands at 332 k-points): 13 s on 16 vCPUs (AMD EPYC).", "r²SCAN+rVV10 single point with density of states (6 atoms, 144 k-points, 1,152-point k-mesh for the density of states): 28 s on 4 vCPUs (AMD EPYC).", "r²SCAN+rVV10+SOC single point with density of states (6 atoms, 144 k-points, 1,152-point k-mesh for the density of states): 19 s on 16 vCPUs (AMD EPYC).", "r²SCAN+rVV10+SOC single point with band energies (6 atoms, 144 k-points, bands at 11 k-points): 9 s on 16 vCPUs (AMD EPYC).", "Together these used 24 vCPU-minutes."]}}